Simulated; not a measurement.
{"formula": "AlVO4", "space_group": "I-4", "property": "surface energy and band edges", "of": {"face": "(1 1 0)", "termination": "half a plane of Al, with O at 0.82 Å beneath it as cut"}, "method": {"name": "r²SCAN on a slab", "program": "dft"}, "notes": ["The cut leaves half of one plane on each side, and a face that ends in a whole plane can have very different values.", "The cut breaks 6.4 Al–O (1.75 Å) bonds per nm², for the two new faces together.", "The slab is bare and stoichiometric. A learned potential (PET-OMat) chose its cut and starting positions, from which r²SCAN relaxed it, with its middle held.", "The remaining notes are on the crystal's structure and ground state.", "In our tests on thirteen oxides of pentavalent V, the gap in r²SCAN was from 13% narrower than the measured one to 30% wider, and more often wider."], "caution": "Some of these results are doubtful; see the notes after them.", "structure": {"cell": {"a": 5.547, "c": 7.937}, "sites": [["Al", "2a", 0, 0, 0], ["V", "2c", 0, 0.5, 0.25], ["O", "8g", 0.0438, 0.2536, 0.1267]], "relaxed_in": "r²SCAN", "starting_structure": "a calculated one from the Open Quantum Materials Database", "slab": {"atoms": 72, "thickness_A": 23.5, "surface_cell": {"a": 7.84, "b": 7.94, "gamma": 90.0}}}, "values": {"surface_energy_J_per_m2": null, "ionisation_energy_eV": null, "electron_affinity_eV": null}, "ground_state": {"method": "r²SCAN", "program": "dft", "energy_above_hull_meV_per_atom": 40, "magnetic_order": "none"}, "notes_on_the_results": {"notes": ["More than 3.5 Å below the face, neighbouring atoms move 0.6 Å against each other as the slab relaxes, so it may no longer be a piece of this crystal. So its figures are unreliable, and none is given as a value.", "The remaining notes are on the crystal's structure and ground state.", "The crystal's relaxation moved far from the starting structure.", "The crystal lies 40 meV per atom above another structure of this formula, one from the Materials Project in space group P-1."], "on_the_method": {"known_error": "None applies, since it gives no value."}}, "run_times": {"this_property": ["The learned potential PET-OMat, first guess at the structure, which DFT may not use (6 atoms): 14 s on 4 vCPUs (AMD EPYC).", "The learned potential PET-OMat, screening and relaxations of candidate slabs, 5 runs (at most 128 atoms): from 65 s (1 face) to 8.6 min (12 faces) on 16 vCPUs, summing to 17 min.", "r²SCAN single point, 14 runs: from 15 s (42 atoms, 12 k-points, cell with vacuum) to 7.2 min (96 atoms, 30 k-points, cell with vacuum) on 16 vCPUs, summing to 22 min.", "r²SCAN single point, 10 runs: from 9 s (12 atoms, 66 k-points) to 1.7 min (6 atoms, 1,500 k-points) on 4 vCPUs (Intel Xeon), summing to 5.7 min.", "r²SCAN relaxation in a fixed cell, 6 runs (9 k-points, cell with vacuum): from 37 s (42 atoms, 6 steps) to 2.0 min (48 atoms, 11 steps) on 16 vCPUs (Intel Xeon), summing to 7.1 min.", "r²SCAN single point with band energies, 3 runs (cell with vacuum): from 64 s (42 atoms, 12 k-points, bands at 22 k-points) to 1.9 min (42 atoms, 12 k-points, bands at 29 k-points) on 16 vCPUs (Intel Xeon), summing to 4.6 min.", "r²SCAN single point with band energies (6 atoms, 4×4×4 k-mesh, bands at 1 k-point): 7 s on 4 vCPUs (Intel Xeon).", "HSE06 single point with band energies (6 atoms, 4×4×4 k-mesh, bands at 1 k-point): 14 s on 16 vCPUs (AMD EPYC).", "HSE06 single point, 2 runs (30 atoms, 6 k-points, cell with vacuum): 84 to 91 s each on 16 vCPUs (Intel Xeon).", "Together these used 15 vCPU-hours.", "These runs were for 6 cuts of its faces together."]}}